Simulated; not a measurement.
{"formula": "ZnZrN2", "space_group": "P3m1", "property": "point defect", "of": {"defect": "N vacancy", "site": ["N", "1c", "2/3", "1/3", 0.1898]}, "method": {"name": "r²SCAN supercell at one k-point, searched from several starting structures in PBEsol, corrected for its size, and set against HSE06's band edges", "program": "VASP 6.6.1, with our DFT code for the band edges and the permittivity, and pydefect 0.10.1 for the correction", "known_error": "Seven anion vacancies' levels were 0.6 eV from measured ones on average; formation energies were 0.5 eV off for Schottky and Frenkel pairs, nearly all in halides, and a like calculation of neutral oxygen vacancies was 0.8 eV off."}, "notes": ["The remaining notes are on the crystal's structure and ground state.", "The gap in r²SCAN is typically 20 to 30% too narrow, by our tests."], "caution": "Some of these results are doubtful; see the notes after them.", "values": {"host_band_gap_eV": 3.21, "stable_charges": [3, 2, 1, 0, -1, -2], "further_charges_may_be_stable": true, "transition_levels": [{"charges": "+3/+2", "above_valence_band_eV": 0.75, "below_conduction_band_eV": 2.46}, {"charges": "+2/+1", "above_valence_band_eV": 0.87, "below_conduction_band_eV": 2.34}, {"charges": "+1/0", "above_valence_band_eV": 2.48, "below_conduction_band_eV": 0.72}, {"charges": "0/-1", "above_valence_band_eV": null, "below_conduction_band_eV": null}, {"charges": "-1/-2", "above_valence_band_eV": null, "below_conduction_band_eV": null}], "formation_energy_with_fermi_level_at_valence_band_top_eV": {"+3": -1.42, "+2": -0.67, "+1": 0.19, "0": 2.68, "-1": null, "-2": 8.22}, "formation_energy_with_fermi_level_in_mid_gap_eV": 1.8, "growth_for_these_energies": {"chemical_potentials_from_elements_at_0_K_eV": {"N": -0.41}, "in_equilibrium_with": ["elemental Zn", "solid Zr₃N₄ from the Materials Project"]}, "unpaired_electrons": {"+3": 0, "+2": 1, "+1": 0, "0": 1, "-1": 0, "-2": 1}, "capture_of_a_carrier": {"charge_before": 2, "captures": "electron", "zero_phonon_line_eV": 2.34, "relaxation_energy_eV": 0.66, "mean_phonon_energy_meV": 33, "huang_rhys_factor": 20.2, "classical_barrier_to_nonradiative_capture_eV": 1.07, "emission_peak_if_radiative_eV": 1.68, "emission_width_at_300_K_eV": 0.46}}, "structure": {"cell": {"a": 3.279, "c": 5.274}, "sites": [["Zn", "1a", 0, 0, 0], ["Zr", "1b", "1/3", "2/3", 0.4479], ["N", "1a", 0, 0, 0.6332], ["N", "1c", "2/3", "1/3", 0.1898]], "relaxed_in": "r²SCAN", "starting_structure": "a calculated one from the Materials Project"}, "ground_state": {"method": "r²SCAN", "program": "our DFT code", "energy_above_hull_meV_per_atom": 0, "magnetic_order": "none"}, "notes_on_the_results": {"notes": ["Charges from +3 to −3 were calculated, in a supercell of 72 atoms whose images lie 9.8 Å apart. There, at one mean-value k-point, away from Γ, VASP relaxed 17 defect structures with PBEsol, and then, with r²SCAN, the best at each charge that the defect held. A relaxation stops, often at its first step in the second functional, once it is predicted to gain under 4 meV more in the first or 8 meV in the second, and that gain is counted. One that runs out of steps may have up to 50 meV left. The size correction (after Kumagai and Oba) uses a static permittivity of 14 to 48 by axis. Of two sites it is on the one that is lowest at a charge of +3, by 0.44 eV in PBEsol. Its other charges were started only there, and on another site its levels may differ.", "Aligned by the mean electrostatic potential, HSE06's valence-band top lies 0.52 eV below r²SCAN's, and its conduction-band bottom 0.21 eV above r²SCAN's, whose gap is 2.48 eV with the supercell's settings. Unless it is said below, a deep level stays put while those edges move, so its depth changes by that edge's shift.", "It isn't clear whether one of its orbitals shifts with a band edge from r²SCAN to HSE06, which leaves its level (−1/−2) unsettled.", "At a charge of +3, its 3 nearest Zn (at first 2.14 Å away) move about 0.45 Å outwards, and its 3 nearest Zr (at first 2.33 Å away) move about 0.15 Å outwards. At a charge of +2, with one unpaired electron, its 3 nearest Zn (at first 2.14 Å away) move about 0.25 Å outwards, and its 3 nearest Zr (at first 2.33 Å away) move about 0.1 Å outwards. At a charge of +1, its 3 nearest Zn (at first 2.14 Å away) move about 0.05 Å inwards, and its 3 nearest Zr (at first 2.33 Å away) move about 0.1 Å outwards. At a charge of 0, with one unpaired electron and 68% of the atoms' spin on four Zr and two Zn, its 3 nearest Zn (at first 2.14 Å away) move about 0.1 Å inwards, and its 3 nearest Zr (at first 2.33 Å away) move about 0.1 Å outwards. At a charge of −1, its 3 nearest Zn (at first 2.14 Å away) move about 0.15 Å inwards, and its 3 nearest Zr (at first 2.33 Å away) move about 0.05 Å outwards.", "At a charge of −3 it or the atoms near it can rearrange, but the best such structure that was found misses being stable by 0.06 eV where it comes nearest: its 3 nearest Zn (at first 2.14 Å away) move by 0.1 to 0.5 Å inwards, and its 3 nearest Zr (at first 2.33 Å away) move by under 0.05 Å on average.", "By these energies the crystal can't form from N₂ at 1000 K and 1 bar (−1.03 eV for N), so the growth that needs the least of that gas is taken, whether or not it is the best.", "At a charge of +2 the defect can capture an electron from the conduction-band bottom, which frees 2.34 eV. The atoms then move, by 4.4 amu^½ Å in mass-weighted distance, and give 0.66 eV to phonons, so the emission peaks at 1.68 eV. Of that relaxation, 0.19 eV is the correction for the cell's size, mostly for the ions' polarisation beyond it. The motion and its forces are only those within the cell. By the forces that set off that motion, the phonons' mean energy is 33 meV, and so the Huang–Rhys factor is 20. That makes the band 0.35 eV wide at half its height in the cold, and 0.46 eV at 300 K. The two states' parabolas cross 1.1 eV up, which is the classical barrier to capture without light. Any error in HSE06's gap passes into these energies. Stiff modes rule the phonons' mean energy, so the Huang–Rhys factor is a lower bound. In our tests in GaN, this method's emission peaks were 0.15 to 0.9 eV too low.", "Not every starting structure settled in the search for a distortion that traps an electron at a charge of +3, so a lower state at a charge of +2 may have been missed.", "With the Fermi level at the valence-band top, Zn on N's site and a distant vacancy of Zn together cost 1.2 eV less, so there this vacancy may turn into such a pair.", "These numbers aren't settled, and are only for information. With the Fermi level at the valence-band top, the formation energy came out at 5.32 eV at a charge of −1 and 11.49 eV at −3. Counted from the valence-band top, the runs put the level (0/−1) at 2.64 eV and the level (−1/−2) at 2.90 eV.", "With the Fermi level less than 0.47 eV above the valence-band top its energy is below zero, so it would form until it had pushed the Fermi level back.", "The charge +2 is stable by only 0.06 eV, which is within this method's error, so it may not be stable at all. Its structure at a charge of −2 isn't described here, and may differ by bonds that are broken or made. HSE06 often makes so wide a gap too narrow, by a few tenths of an eV or, in the widest, by over 2 eV, so levels may lie further from one edge or both than is given, and one just inside the true gap may be missed. The edges' error also passes into the formation energies of charged states, and of those with a shallow or localised carrier."]}, "run_times": {"this_property": ["Our DFT code, r²SCAN single point (4 atoms, 240 k-points): 5 s on 4 vCPUs (AMD EPYC).", "Our DFT code, HSE06 single point with band energies, 2 runs (4 atoms, 240 k-points): 15 s (bands at 1 k-point) and 16 s (bands at 2 k-points) on 16 vCPUs (AMD EPYC).", "Our DFT code, r²SCAN single point with band energies (4 atoms, 450 k-points, bands at 4 k-points): 5 s on 4 vCPUs (AMD EPYC).", "Our DFT code, r²SCAN DFPT Γ-point phonons, permittivity and Born charges with their ground state (4 atoms, 240 k-points, further k-points of its own for the field's response): 20 s on 4 vCPUs (AMD EPYC).", "pydefect, finite-size charge corrections, 24 runs: 2 to 4 s each on 4 vCPUs, summing to 60 s.", "Its runs, timed or not, include those on the perfect crystal, and any on an element, but not those behind its hull of competing phases."]}}